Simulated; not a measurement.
{"formula": "CrNbMoO6", "space_group": "C2/c", "property": "orbital make-up of the electronic states", "method": {"name": "r²SCAN+U (U = 1 eV on Cr and 2.7 eV on Mo), with Löwdin's projections of the states", "program": "our DFT code", "known_error": "In our tests on eleven compounds of Cr to Ni, VASP's U, which acts on other orbitals than our DFT code's, gave the d states 1 to 9 points more of the valence edge, in one made the lowest empty state another band's, and moved the d states' centre up by up to 0.4 eV and the anion's p down by up to 0.6 in the five where those were compared, while another choice of orbitals often changes a share by 10 to 60% of itself."}, "notes": ["Our DFT code projects the states on free atoms' orbitals, made orthogonal by Löwdin's method, and our own script averages over energy, so counts and shares are approximate.", "A shell's centre is the mean energy of the middle 80% of its filled states, over all its element's atoms, and its marks are the means around their 10% and 90% points. Its count includes its share of the bonds, so a formally empty shell has one too.", "What a shell has below the lowest energy that is counted, as in the 2s bands of N, O and F, is left out, so its count can be short.", "Energies are from the valence-band top, and states are counted down to −12 eV. A shell may have gaps between its marks, so its centre is a mean and needn't be a level. Weight in a distant band can pull a mark far out, and the centre too.", "The U lowers the filled states of the shell that it acts on and raises the empty ones, so these figures depend on its size.", "The shares of the highest filled and the lowest empty state are means over any states that are degenerate with them. Those within 0.3 eV can differ, since a flatter band nearby can outweigh that state.", "The rest of the states lies in shells that aren't named, such as most elements' outer s, or in no orbital, as between the atoms. Most metals' empty p shells aren't projected on, so their neighbours' counts and shares take in part of that weight.", "The remaining notes are on the crystal's structure and ground state.", "The gap in r²SCAN+U may be too narrow, but a U on Mo or W can also open a gap in a crystal that is really a metal.", "r²SCAN+U can choose the wrong magnetic order, or give one to a crystal that really has none.", "With a U, an order of the d orbitals can distort a crystal far more than it really does."], "caution": "The crystal's structure or ground state is in some doubt; see the notes after the results.", "structure": {"cell": {"a": 5.061, "b": 8.661, "c": 8.996, "beta": 91.12}, "sites": [["Cr", "4e", 0, 0.3322, 0.25], ["Nb", "4e", 0, 0.6622, 0.25], ["Mo", "4a", 0, 0, 0], ["O", "8f", 0.1603, 0.4975, 0.6308], ["O", "8f", 0.1623, 0.1644, 0.6323], ["O", "8f", 0.1636, 0.1686, 0.1294]], "relaxed_in": "r²SCAN+U (U = 1 eV on Cr and 2.7 eV on Mo)", "starting_structure": "a calculated one from the Alexandria database"}, "values": {"filled_shells": {"Cr 3d": {"electrons_per_atom": 4.1, "centre_eV": -2.99, "lower_mark_eV": -6.0, "upper_mark_eV": -0.9}, "Nb 4d": {"electrons_per_atom": 2.5, "centre_eV": -5.36, "lower_mark_eV": -6.8, "upper_mark_eV": -2.4}, "Mo 4d": {"electrons_per_atom": 3.7, "centre_eV": -3.96, "lower_mark_eV": -6.7, "upper_mark_eV": -0.6}, "O 2p": {"electrons_per_atom": 4.9, "centre_eV": -4.14, "lower_mark_eV": -6.4, "upper_mark_eV": -2.0}}, "shares_within_0.3_eV_of_the_valence_band_top_percent": {"O 2p": 50, "Mo 4d": 30, "Cr 3d": 16, "Nb 4d": 2, "the rest": 3}, "shares_within_0.3_eV_of_the_conduction_band_bottom_percent": {"Mo 4d": 57, "O 2p": 19, "Nb 4d": 16, "Cr 3d": 5, "the rest": 3}, "shares_of_the_highest_filled_state_percent": {"O 2p": 58, "Mo 4d": 39, "Cr 3d": 1, "the rest": 1}, "shares_of_the_lowest_empty_state_percent": {"Mo 4d": 56, "Nb 4d": 23, "O 2p": 12, "Cr 3d": 7, "the rest": 2}, "other_spins_edge_below_the_valence_band_top_eV": 1.7, "other_spins_edge_above_the_conduction_band_bottom_eV": 0.7, "top_and_bottom_have_opposite_spins": false}, "ground_state": {"method": "r²SCAN+U", "program": "our DFT code", "energy_above_hull_meV_per_atom": 68, "magnetic_order": "ferromagnetic"}, "notes_on_the_results": {"notes": ["The remaining notes are on the crystal's structure and ground state.", "The crystal's relaxation began in space group P-31c with 18 atoms in the primitive cell, and didn't keep that symmetry.", "The gap depends on the magnetic order: on the k-points of the final runs in r²SCAN+U, an order with opposed spins at +2.7 meV per Cr or Mo atom has a gap about 0.4 eV wider than the given order's.", "The electrons with a U may settle in several states, and this is the lowest that a search found in this cell."]}, "run_times": {"this_property": ["Our DFT code, r²SCAN+U single point with density of states (36 atoms, 96 k-points, 539-point k-mesh for the density of states, spin-polarised): 13 min on 16 vCPUs (AMD EPYC)."]}}